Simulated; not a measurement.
{"formula": "YRhBC", "space_group": "P4/nmm", "property": "electric field gradients and quadrupole couplings", "method": {"name": "r²SCAN", "program": "dft", "known_error": "In our tests on 74 crystals, 83 quadrupole couplings of various elements lay typically 10% from the measured ones, and within 25% four times in five, though small ones can be far off."}, "notes": ["The gradients are for atoms at rest. Vzz is the tensor's principal value of largest size. A coupling is the size of eQVzz/h, for the isotope's tabulated quadrupole moment Q (Stone, IAEA, INDC(NDS)-0833, 2021)."], "caution": "Some of these results are doubtful; see the notes after them.", "structure": {"origin_choice": 2, "cell": {"a": 3.695, "c": 7.752}, "sites": [["Y", "2c", 0.25, 0.25, 0.338], ["Rh", "2a", 0.75, 0.25, 0], ["B", "2c", 0.25, 0.25, 0.8407], ["C", "2c", 0.25, 0.25, 0.6484]], "relaxed_in": "r²SCAN", "starting_structure": "a calculated one from the Alexandria database"}, "values": {"sites": {"Y": {"Vzz_1e21_V_per_m2": -1.34, "asymmetry": 0.0}, "Rh": {"Vzz_1e21_V_per_m2": 6.07, "asymmetry": 0.0}, "B": {"Vzz_1e21_V_per_m2": -1.89, "asymmetry": 0.0, "Vzz_axis": "along c (towards a neighbouring C)", "isotope": "11B", "quadrupole_coupling_size_MHz": 1.86, "highest_NQR_line_MHz": 0.929}, "C": {"Vzz_1e21_V_per_m2": -2.71, "asymmetry": 0.0}}}, "ground_state": {"method": "r²SCAN", "program": "dft", "energy_above_hull_meV_per_atom": 33, "magnetic_order": "none"}, "notes_on_the_results": {"notes": ["By Löwdin's projections, B's p orbital along the axis of Vzz holds 0.94 electrons, and the two across it 0.79 each on average. These counts move charge from anions to cations, so they compare only between sites with like neighbours, and to about 0.03 electron. In our tests an imbalance of under 0.2 electron followed the gradient poorly.", "At Y, Rh and C, a coarser mesh of k-points may change the gradient by up to a quarter, or by 0.04 × 10²¹ V/m² where it is small."]}, "run_times": {"this_property": ["r²SCAN single point with electric field gradients (8 atoms, 3,584 k-points): 7 s on 16 vCPUs (AMD EPYC).", "r²SCAN single point with electric field gradients (8 atoms, 1,728 k-points): 18 s on 4 vCPUs (AMD EPYC).", "r²SCAN single point (8 atoms, 800 k-points): 13 s on 4 vCPUs (AMD EPYC).", "Together these used 3.9 vCPU-minutes."]}}